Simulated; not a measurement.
{"formula": "YNb2N4", "space_group": "Cmcm", "property": "optical response and colour of a metal", "method": {"name": "r²SCAN", "program": "dft", "known_error": "In our tests on 21 metals, its reflectance near 633 nm missed the measured one by 4 percentage points in the median, but by 19 to 28 in copper, TiN and AuAl₂, and in an earlier test by 38 in VN."}, "notes": ["The spectrum is that of independent particles, without local fields or spin–orbit coupling. The free electrons' damping isn't calculated, but taken as 0.1 eV. The transitions between bands are smeared by 0.1 eV, and their lifetimes, which would smooth peaks and dips, are left out.", "A reflectance is a flat surface's at normal incidence, and the colour is that of its mirror reflection in daylight. They and ε are means over polarisations. The film is free-standing and has that mean ε, and the sunlight is AM1.5G. The sphere is far smaller than the wavelength, and a value for a range is a mean over photon energy. The dip is the lowest clear local minimum from 390 to 750 nm, and its place is only rough.", "The lowest plasmon is taken as the first energy at which ε₁ rises through zero with an ε₂ under 2, or under 5 if that zero is sharp. The strongest peak of energy loss can lie far higher. Over 8 eV ε₁ often grazes zero, so the plasmon can be many eV wide, and another zero could have counted. Its energy hasn't been tested against measurement."], "structure": {"cell": {"a": 3.122, "b": 10.196, "c": 10.31}, "sites": [["Y", "4c", 0, 0.1154, 0.25], ["Nb", "8f", 0, 0.3707, 0.0678], ["N", "4a", 0, 0, 0], ["N", "4c", 0, 0.4436, 0.25], ["N", "8f", 0, 0.2686, 0.6129]], "relaxed_in": "r²SCAN", "starting_structure": "a calculated one from the Open Quantum Materials Database"}, "values": {"unscreened_plasma_energy_of_free_electrons_eV": 2.65, "least_unscreened_plasma_energy_over_polarisations_eV": 1.33, "polarisation_of_plasmon_and_onset": "along a", "lowest_plasmon_eV": 14.29, "interband_onset_eV": null, "reflectance_percent": {"450 nm": 35, "550 nm": 37, "633 nm": 33, "650 nm": 32}, "permittivity_at_633_nm": {"ε1": 10, "ε2": 6.6}, "dip_in_reflectance": {"wavelength_nm": 740, "reflectance_percent": 31}, "interband_ε2": {"0.5 eV": 1.3, "0.75 eV": 1.8, "1 eV": 3.9, "1.25 eV": 7.3, "1.5 eV": 8.3, "2 eV": 6.5, "3 eV": 8.4, "5 eV": 7.9}, "colour_CIELAB": {"L*": 66, "a*": -3, "b*": 1, "C*": 3}, "sunlight_absorbed_by_an_opaque_piece_percent": 63, "daylight_through_a_10_nm_film_percent": 44, "width_of_hyperbolic_range_eV": 0.55, "absorption_of_a_small_sphere_in_water_um2_per_um3": {"400 to 700 nm": 8.4, "700 to 1350 nm": 6.3}, "mean_interband_ε2_from_800_to_2500_nm": 4.7}, "ground_state": {"method": "r²SCAN", "program": "dft", "energy_above_hull_meV_per_atom": 0, "magnetic_order": "none"}, "notes_on_the_results": {"notes": ["The free electrons' plasma energy is 2.65 eV (4.1 along a, 1.5 along b and 1.3 along c). The plasmon is given for light polarised along a, where the crystal conducts best. That polarisation's ε₁ first rises through zero at 1.02 eV, but with an ε₂ of 5.8 that is too damped to count as a plasmon. The lowest zero that is sharp, or has little loss, is the plasmon at 14.29 eV.", "Up to 8 eV, the mean ε₂ of the transitions between bands has local peaks of 8.6 at 1.4 eV, 12 at 3.3 eV and 12 at 3.9 eV. For light polarised along a, the ε₂ of the transitions between bands is already over 1 at 0.3 eV, the lowest energy that is looked at, so no onset is given. But it falls under 1 higher up. Counting only energies below 5 eV, it stays there longest from 0.51 eV, and that stretch ends at 0.82 eV. A clear window, in which it stays under 1 just above the plasmon, is looked for only where the plasmon lies under 5 eV.", "At 633 nm, by axis, ε is 8.2 + 3.0i along a, 11 + 12i along b and 12 + 4.3i along c. Depending on the polarisation, it reflects 25% along a, 41% along b and 32% along c, a contrast of 15 points by the unrounded values.", "Between 0.5 and 5 eV, a small sphere of it in water absorbs with its most prominent peak at 0.93 eV, where its cross-section for each volume is 8.6 μm² per μm³ and ε is −3.7 + 4.2i for the polarisation that absorbs most. By 5 eV that cross-section has risen further, to 41. The sphere's plasmon needs ε₁ near −3.5 and a small ε₂.", "From 0.37 eV to 0.92 eV the crystal is hyperbolic: ε₁ is negative for one polarisation and positive for another, and in both larger in size than ε₂. The loss matters least at 0.59 eV, where ε is −35 + 8.9i along a, 12 + 3.8i along b and 11 + 1.1i along c. Its lower end is set by the positive ε₁, and just beyond it ε is 3.0 + 3.8i along c. Its upper end is set by the negative ε₁, and just beyond it ε is −3.7 + 4.2i along a."]}, "run_times": {"this_property": ["r²SCAN single point with independent-particle optics (14 atoms, 450 k-points, 225-point k-mesh for the optics, 142 bands, k·p interpolation between the k-points): 94 s on 4 vCPUs (AMD EPYC)."]}}